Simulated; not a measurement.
{"formula": "RbP4N7", "space_group": "Pnma", "property": "effective masses", "method": {"name": "r²SCAN without spin–orbit coupling or phonons, as the bare bands' conductivity masses, averaged over each edge's carriers at 300 K", "program": "The DFT code and BoltzTraP2 26.3.1", "known_error": "In our tests against HSE06 with spin–orbit coupling, r²SCAN's mean masses were 8% off for the electrons of 12 semiconductors and 13% off for the holes of nine, which were mostly too light."}, "notes": ["A carrier's mass is the harmonic mean over directions.", "The distance to the next band is the least at one k-point, among the states within 0.1 eV of the edge.", "Spin–orbit coupling splits a degenerate valence top, and can make the holes' density-of-states mass lighter.", "Values are capped at 50 mₑ. A heavier mass is only rough, and the interpolation's noise can make it far too light.", "Coordinates of k are in the reciprocal axes of the conventional cell.", "The remaining notes are on the crystal's structure and ground state.", "The gap in r²SCAN is typically 20 to 30% too narrow, by our tests."], "caution": "The crystal's structure or ground state is in some doubt; see the notes after the results.", "values": {"electron_mass_mₑ": 0.88, "electron_masses_by_direction_mₑ": {"along c": 0.54, "along a": 1.0, "along b": 1.6}, "electron_density_of_states_mass_mₑ": 1.5, "effective_density_of_conduction_states_at_300_K_per_cm3": 4.7e+19, "conduction_bottom_at": "near k = (0, 0, 0.33)", "distance_to_the_next_conduction_band_eV": 0.08, "hole_mass_mₑ": 2.1, "hole_masses_by_direction_mₑ": {"along b": 0.87, "along c": 3.4, "along a": "over 50"}, "hole_density_of_states_mass_mₑ": 5.0, "effective_density_of_valence_states_at_300_K_per_cm3": 2.8e+20, "valence_top_at": "zone-boundary point k = (0.5, 0, 0.5)", "distance_to_the_next_valence_band_eV": 0.0}, "structure": {"cell": {"a": 9.913, "b": 12.34, "c": 4.695}, "sites": [["Rb", "4c", 0.1476, 0.25, 0.2273], ["P", "8d", 0.0885, 0.6301, 0.2143], ["P", "8d", 0.1567, 0.4999, 0.7217], ["N", "4c", 0.3714, 0.25, 0.7967], ["N", "8d", 0.0601, 0.1005, 0.6802], ["N", "8d", 0.1137, 0.6059, 0.8842], ["N", "8d", 0.2004, 0.5439, 0.3863]], "relaxed_in": "r²SCAN", "starting_structure": "a calculated one from the Materials Project"}, "ground_state": {"method": "r²SCAN", "program": "dft", "energy_above_hull_meV_per_atom": 0, "magnetic_order": "none"}, "notes_on_the_results": {"notes": ["Holes, whose edge lies at the zone-boundary point k = (0.5, 0, 0.5): 0.87 mₑ along b, 3.37 along c and 63 along a, with a harmonic mean of 2.06. Their density-of-states mass, with all bands and valleys, is 5.00 mₑ. Two bands meet at the edge.", "The remaining notes are on the crystal's structure and ground state.", "Learned potentials relaxed some other structures of this formula and put them higher, and DFT didn't calculate them, so one may still be lower."]}, "run_times": {"this_property": ["r²SCAN single point with band energies, 6 runs (48 atoms, 16 k-points): from 17 s (bands at 28 k-points) to 72 s (bands at 320 k-points) on 16 vCPUs (AMD EPYC), summing to 4.7 min.", "r²SCAN single point with band energies (48 atoms, 16 k-points, bands at 1 k-point): 19 s on 4 vCPUs (AMD EPYC).", "BoltzTraP2, band interpolation and Boltzmann transport (48 atoms, 8 bands, 440 irreducible k-points): 9 s on 4 vCPUs (Intel Xeon).", "Together these used 77 vCPU-minutes."]}}